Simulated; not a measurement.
{"formula": "Sr6Mg7H26", "space_group": "C2/m", "property": "Seebeck coefficient against doping and temperature", "of": {"carriers": "holes"}, "method": {"name": "Boltzmann equation at a constant relaxation time, on HSE06's bands with spin–orbit coupling, as our own script fitted them to its levels and r²SCAN's", "program": "The DFT code and BoltzTraP2 26.3.1", "known_error": "In our only tests with gaps over 1 eV in r²SCAN, on three oxides and TiCoSb, whose gaps reach 2.2 eV, it fell short of all 14 measured coefficients, typically by a third. Our checks add no k-points between the lines that a note describes, so a value can occasionally be off by several times what they show, above all where many bands cross near an edge, as in a supercell."}, "notes": ["Each mass is that of one parabolic band with as many holes and the same conductivity or Seebeck coefficient.", "The values without an axis are for grains of all orientations side by side. In so low a symmetry the axes are the conductivity's principal ones, which are found anew at each doping and temperature.", "While one sign of carrier conducts, the coefficient depends on how the relaxation time changes with energy, and not on its length. The second set of values has scattering in proportion to the density of states, which in doped crystals missed measurements by more, nearly always falling short, and sometimes had the wrong sign.", "The highest power factor is sought among the dopings of 10¹⁷ to 10²¹ per cm³ that give the coefficient the carriers' own sign, and leave the Fermi level within 0.5 eV of the gap.", "Doping only moves the Fermi level in the static crystal's bands, which is crude at 10²¹ per cm³. Phonon drag and polarons are left out, and whether the crystal can be so doped or so heated isn't calculated.", "The remaining notes are on the crystal's structure and ground state.", "The measured crystal that matches it was made under high pressure, and may be only metastable at normal pressure.", "The gap in r²SCAN is typically 20 to 30% too narrow, by our tests."], "values": {"net_doping_per_cm3": [1e+18, 1e+19, 1e+20, 1e+21], "seebeck_coefficient_microvolt_per_K": {"300 K": [633, 434, 238, 47], "600 K": [682, 483, 284, 80], "900 K": [708, 509, 310, 109]}, "seebeck_coefficient_with_scattering_by_density_of_states_microvolt_per_K": {"300 K": [626, 428, 238, 71], "600 K": [696, 498, 300, 93], "900 K": [716, 518, 319, 106]}, "seebeck_coefficient_by_axis_microvolt_per_K": {"best conducting": {"300 K": [641, 443, 246, 50], "600 K": [687, 488, 289, 79], "900 K": [707, 508, 309, 100]}, "second": {"300 K": [618, 419, 222, 38], "600 K": [670, 472, 273, 78], "900 K": [705, 507, 308, 119]}, "third": {"300 K": [616, 418, 221, 44], "600 K": [676, 478, 280, 99], "900 K": [724, 525, 328, 149]}}, "conductivity_over_relaxation_time_1e18_per_ohm_m_s": {"300 K": [0.016, 0.16, 1.6, 12], "600 K": [0.014, 0.14, 1.3, 11], "900 K": [0.012, 0.12, 1.2, 10]}, "conductivity_over_relaxation_time_by_axis_1e18_per_ohm_m_s": {"best conducting": {"300 K": [0.031, 0.31, 3.0, 26], "600 K": [0.028, 0.28, 2.7, 24], "900 K": [0.025, 0.25, 2.5, 21]}, "second": {"300 K": [0.013, 0.13, 1.2, 7.6], "600 K": [0.0095, 0.095, 0.92, 7.1], "900 K": [0.0082, 0.081, 0.8, 6.7]}, "third": {"300 K": [0.0049, 0.048, 0.46, 2.9], "600 K": [0.0037, 0.037, 0.36, 2.9], "900 K": [0.0034, 0.034, 0.33, 3.1]}}, "fermi_level_below_the_valence_band_top_eV": {"300 K": [-0.13, -0.07, -0.01, 0.11], "600 K": [-0.31, -0.19, -0.07, 0.11], "900 K": [-0.5, -0.32, -0.14, 0.1]}, "conductivity_mass_in_electron_masses": {"300 K": [1.7, 1.8, 1.8, 2.3], "600 K": [2.1, 2.1, 2.1, 2.5], "900 K": [2.3, 2.3, 2.3, 2.7]}, "seebeck_mass_in_electron_masses": {"300 K": [2.9, 2.9, 2.8, 1.6], "600 K": [2.2, 2.1, 2.1, 1.4], "900 K": [1.8, 1.8, 1.7, 1.3]}, "highest_power_factor_over_relaxation_time_1e10_W_per_m_K2_s": {"300 K": 9.7, "600 K": 14, "900 K": 16}, "doping_at_that_power_factor_per_cm3": {"300 K": 2e+20, "600 K": 3e+20, "900 K": 4e+20}, "seebeck_coefficient_at_that_power_factor_microvolt_per_K": {"300 K": 179, "600 K": 187, "900 K": 190}, "gap_of_these_bands_eV": 3.93}, "structure": {"cell": {"a": 18.14, "b": 5.618, "c": 11.549, "beta": 128.45}, "sites": [["Sr", "4i", 0.1443, 0, 0.4064], ["Sr", "4i", 0.1598, 0, 0.9018], ["Sr", "4i", 0.3512, 0, 0.8455], ["Mg", "2a", 0, 0, 0], ["Mg", "4h", 0, 0.2441, 0.5], ["Mg", "4i", 0.2783, 0, 0.2901], ["Mg", "4i", 0.4844, 0, 0.2207], ["H", "4i", 0.0931, 0, 0.5771], ["H", "4i", 0.1291, 0, 0.1684], ["H", "4i", 0.3503, 0, 0.0763], ["H", "4i", 0.3849, 0, 0.6708], ["H", "4i", 0.4122, 0, 0.4231], ["H", "8j", 0.0124, 0.2264, 0.6789], ["H", "8j", 0.0263, 0.2535, 0.9162], ["H", "8j", 0.2452, 0.2588, 0.6193], ["H", "8j", 0.2483, 0.2662, 0.8537]], "relaxed_in": "r²SCAN", "starting_structure": "a calculated one from the Materials Project"}, "ground_state": {"method": "r²SCAN", "program": "dft", "energy_above_hull_meV_per_atom": 3, "magnetic_order": "none"}, "notes_on_the_results": {"notes": ["The bands are r²SCAN's, corrected by a fit to HSE06's own levels at 36 k-points. Near the edges the fit misses a point that is left out of it by about 3 meV, on average.", "The bands have a gap of 3.93 eV, against a gap of 3.49 eV in r²SCAN with spin–orbit coupling.", "Within 0.3 eV of their top, the valence bands have maxima at a point near k = (0.83, 0.42, −0.75) (2 valleys). Here k is in the reciprocal axes of the conventional cell. Valleys with a barrier of under 15 meV between them count as one. Where two bands cross, the interpolation can make the crossing look like a valley.", "The sums count the calculated bands' states within 1.2 eV of the band edges, with BoltzTraP2's limit on the Fermi function's argument (fd._FD_XMAX) set to 60. For the second set, our script finds the mean squared velocity at each energy in bins of 0.005 meV, on up to eight randomly shifted k-meshes.", "BoltzTraP2 interpolated the bands from 1,358 k-points that symmetry leaves distinct, and misses further points near the edges by about 1 meV. The crystal's lattice planes lie up to 9.0 Å apart, so each k-point near a band edge was put on a line of 16 across the zone, at right angles to those planes. As a check, the sums were repeated with lines of half as many, and with a Fourier series that is smoother from one line to the next, each time with other random shifts. That changes the given tables of Seebeck coefficients and conductivities by 1% or less, with a coefficient's size taken as at least 86 μV/K and at most 500."]}, "run_times": {"this_property": ["r²SCAN+SOC single point with band energies, 8 runs (39 atoms, 24 k-points): from 23 s (bands at 6 k-points) to 88 s (bands at 85 k-points) on 16 vCPUs (Intel Xeon), summing to 8.3 min.", "Gaussian-process model of a hybrid's correction to the bands, 3 runs: 1 to 2 s each on 4 vCPUs (AMD EPYC), summing to 4 s.", "HSE06+SOC single point with band energies, 3 runs (39 atoms, 12 k-points, light settings): from 1.7 min to 2.8 min (both of those: bands at 9 k-points) on 32 vCPUs, summing to 6.4 min.", "r²SCAN+SOC single point with band energies, 11 runs (39 atoms, 24 k-points): from 66 s (bands at 88 k-points) to 4.3 min (bands at 89 k-points) on 16 vCPUs (Intel Xeon), summing to 26 min.", "BoltzTraP2, band interpolation and Boltzmann transport, 3 runs (39 atoms, 13 bands): from 11 s (686 irreducible k-points) to 19 s (1,358 irreducible k-points) on 4 vCPUs (AMD EPYC), summing to 43 s.", "BoltzTraP2, band interpolation and search for valleys (39 atoms, 13 bands, 393 irreducible k-points): 3 s on 4 vCPUs (AMD EPYC).", "Together these used 12 vCPU-hours."]}}